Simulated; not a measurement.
{"formula": "Zr6AlP2", "space_group": "P-62m", "property": "plasma frequency and Fermi velocity", "method": {"name": "r²SCAN", "program": "The DFT code and BoltzTraP2 26.3.1", "known_error": "In our tests on 28 metals, its plasma frequencies missed the measured ones by 13% in the median and were mostly too high, most of all in the magnets Fe and FeSn, at 1.7 and 2.6 times the measured."}, "notes": ["BoltzTraP2 interpolated the bands from 108 irreducible k-points. The sums over the Fermi surface are at 300 K, without spin–orbit coupling. The plasma frequency is Drude's, unscreened. All electrons are taken to have one mean free path λ, which isn't calculated. Correlations that make electrons heavier are left out."], "values": {"plasma_frequency_eV": 2.31, "rms_fermi_velocity_1e5_m_per_s": 3.93, "resistivity_times_mean_free_path_1e-16_ohm_m2": 37.1, "lowest_plasma_frequency_eV": 1.74, "highest_plasma_frequency_eV": 3.16, "resistivity_times_mean_free_path_along_best_axis_1e-16_ohm_m2": 20.2, "resistivity_times_mean_free_path_along_worst_axis_1e-16_ohm_m2": 63.9}, "structure": {"cell": {"a": 7.258, "c": 3.861}, "sites": [["Zr", "3f", 0.4138, 0, 0], ["Zr", "3g", 0.7412, 0, 0.5], ["Al", "1a", 0, 0, 0], ["P", "2d", "1/3", "2/3", 0.5]], "relaxed_in": "r²SCAN", "starting_structure": "a calculated one from the Alexandria database"}, "ground_state": {"method": "r²SCAN", "program": "dft", "energy_above_hull_meV_per_atom": 68, "magnetic_order": "none"}, "notes_on_the_results": {"notes": ["The plasma frequency is 1.74 eV in the ab plane and 3.16 along c, with a root mean square of 2.31. On their own k-mesh, these sums have 0.26 states per eV and atom at the Fermi level.", "The resistivity times λ is 63.9 × 10⁻¹⁶ Ω m² in the ab plane and 20.2 along c, with a harmonic mean of 37.1."]}, "run_times": {"this_property": ["r²SCAN single point with band energies, 2 runs (9 atoms, 360 k-points): 12 s (bands at 56 k-points) and 14 s (bands at 108 k-points) on 4 vCPUs (AMD EPYC).", "r²SCAN single point with band energies (9 atoms, 360 k-points, bands at 320 k-points): 28 s on 16 vCPUs (Intel Xeon).", "BoltzTraP2, band interpolation and Boltzmann transport, 2 runs (9 atoms, 6 bands): 3 s (56 irreducible k-points) and 3 s (108 irreducible k-points) on 4 vCPUs (AMD EPYC).", "Together these used 9.6 vCPU-minutes."]}}